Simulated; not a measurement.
{"formula": "Ba2CaIrO6", "space_group": "Fm-3m", "property": "electronic permittivity and Born charges", "method": {"name": "HSE06 perturbation theory, with the ions held, on the structure from r²SCAN, in its magnetic order and averaged over that order's domains", "program": "dft", "known_error": "In our tests of HSE06 on 15 magnetic insulators, beside four in which it gave no value or didn't finish, the electronic permittivity was typically 6% from the measured one, and no crystal's mean error was much over 10%, except in two compounds of Eu, whose values were 20 and 51% too high, but no tested crystal had a moment on a 4d or 5d metal."}, "notes": ["The indices and the reflectance, at normal incidence, hold well below the gap and above the vibrations, and the polarisability is by Clausius and Mossotti's relation.", "Tensors have x along a and y in the plane of a and b, and a Born tensor is that of the atom at its site's listed position, with a row for each direction of the field.", "The values leave out spin–orbit coupling.", "The remaining notes are on the crystal's structure and ground state.", "The magnetic orders were compared without spin–orbit coupling, which is strong on Ir, and can change which is lowest.", "r²SCAN can choose the wrong magnetic order, or give one to a crystal that really has none."], "caution": "Some of these results are doubtful; see the notes after them.", "structure": {"cell": {"a": 8.37}, "sites": [["Ba", "8c", 0.25, 0.25, 0.25], ["Ca", "4a", 0, 0, 0], ["Ir", "4b", 0.5, 0.5, 0.5], ["O", "24e", 0.2698, 0, 0]], "relaxed_in": "r²SCAN", "starting_structure": "a measured one from the Crystallography Open Database"}, "values": {"electronic_permittivity": 4.88, "refractive_index": 2.21, "principal_refractive_indices": [2.209, 2.209, 2.209], "birefringence": 0.0, "reflectance_below_the_gap": 0.142, "electronic_polarisability_Å3_per_formula_unit": 19.7, "electronic_permittivity_tensor": [[4.88, 0, 0], [0, 4.88, 0], [0, 0, 4.88]], "born_charges_e": [{"site": "Ba", "mean": 2.73}, {"site": "Ca", "mean": 3.61}, {"site": "Ir", "mean": 6.2}, {"site": "O", "mean": -2.55, "tensor": [[-4.09, 0, 0], [0, -1.77, 0], [0, 0, -1.77]]}]}, "ground_state": {"method": "r²SCAN", "program": "dft", "energy_above_hull_meV_per_atom": 0, "magnetic_order": "antiferromagnetic"}, "notes_on_the_results": {"notes": ["Where the gap without exact exchange is narrow or closed, as it is here, HSE06's electronic permittivity can be far off.", "The structure's stability wasn't tested in HSE06. In PBEsol+U a vibration at Γ is imaginary, at 59i cm⁻¹.", "The remaining notes are on the crystal's structure and ground state.", "Without a U, the gap in r²SCAN of a compound with moments on an open d shell can be several times too narrow."]}, "run_times": {"this_property": ["HSE06 single point (20 atoms, 36 k-points, spin-polarised): 1.7 min on 16 vCPUs (AMD EPYC).", "HSE06 DFPT permittivity and Born charges with their ground state (20 atoms, 36 k-points, spin-polarised): 27 min on 16 vCPUs (AMD EPYC).", "Together these used 7.6 vCPU-hours."]}}